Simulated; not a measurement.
{"formula": "Co2TiSi", "space_group": "Fm-3m", "property": "relaxed structure and ground state", "method": {"name": "PBEsol", "program": "VASP 6.6.1", "in_general": "The crystal is relaxed with density functional theory in VASP, a plane-wave PAW code, using PBEsol, a GGA functional, with spin. DFT starts from a learned potential's guess (PET-MAD or PET-OMat) where that lies near the starting structure, and from the starting structure too where the guess goes far. A few collinear magnetic orders are tried wherever a moment survives, and the relaxation keeps the starting symmetry unless such an order lowers it. All this is at 0 K, for perfectly ordered crystals, without zero-point energy, spin–orbit coupling, a Hubbard U or long-range dispersion forces. VASP gives the energies, forces and stresses, and our own optimiser moves the atoms and the cell, with the stress corrected for the finite cutoff."}, "values": {"volume_Å3_per_atom": 11.47, "density_g_per_cm3": 7.01, "formation_energy_eV_per_atom": -0.73, "band_gap_eV": 0.0, "magnetic_order": "ferromagnetic", "net_spin_moment_μB_per_formula_unit": 1.97, "largest_atomic_spin_moment_μB": 0.98}, "structure": {"cell": {"a": 5.683}, "sites": [["Co", "8c", 0.25, 0.25, 0.25], ["Ti", "4a", 0, 0, 0], ["Si", "4b", 0.5, 0.5, 0.5]], "relaxed_in": "PBEsol", "starting_structure": "a calculated one from the Materials Project", "before_relaxation": {"space_group": "Fm-3m", "cell": {"a": 5.716}, "sites": [["Co", "8c", 0.25, 0.25, 0.25], ["Ti", "4a", 0, 0, 0], ["Si", "4b", 0.5, 0.5, 0.5]]}}, "notes_on_the_results": {"notes": ["Relaxed Co₂TiSi: space group Fm-3m, 4 atoms in the primitive cell, 11.47 Å³ per atom, 7.01 g/cm³", "Neighbours: Co has 4 Si at 2.46 Å, 4 Ti at 2.46 Å and 6 Co at 2.84 Å. Ti has 8 Co at 2.46 Å and 6 Si at 2.84 Å. Si has 8 Co at 2.46 Å and 6 Ti at 2.84 Å.", "Formation energy: −0.730 eV per atom, from ferromagnetic hcp Co (space group P6_3/mmc), ω-Ti (space group P6/mmm; PBEsol puts this form 14 meV per atom lower than hcp Ti) and Si (space group Fd-3m).", "Magnetism: ferromagnetic, with a net moment of 1.97 μB per formula unit (μ₀M = 0.499 T). The moments within atomic spheres, whose radii are about 0.4 of each atom's shortest bond and so grow with it, are Co 0.98 μB.", "This is the lowest state found from eight collinear starts. On the structure relaxed from parallel spins, rougher runs with fewer k-points give the states these energies in meV per Co, by the share of Co–Co pairs that are opposed: parallel, 0; 1/6 at 2.84 Å, +32; half at 2.84 Å (0.6 μB on Co), +42; half at 2.84 Å (0.4 μB on Co), +57; 1/3 at 2.84 Å (0.5 μB on Co), +58. An order that turns over less often, as with two layers up and two down, or unevenly, as with one spin in four, lies closer to parallel spins, at +24 meV per Co with the full k-points, but isn't counted as the best other state. At least one more order whose period is longer than the shortest in its direction lies closer too, and isn't counted either. The list leaves out further states, from +59 up.", "Band gap (PBEsol): none, so it is a metal. The density of states at the Fermi level, averaged over about 0.1 eV, is 0.36 per eV per atom. Its spin polarisation is 49%, in favour of the majority spin. It is on the verge of being a half-metal, and isn't counted as one: the minority spin has a gap of 0.69 eV, with the Fermi level within 0.05 eV of its upper edge."]}, "run_times": {"this_calculation": ["VASP, PBEsol single point, 10 runs: from 18 s (4 atoms, 8×8×8 k-mesh, light settings) to 3.0 min (8 atoms, 512 k-points, spin-polarised) on 16 vCPUs, summing to 12 min.", "VASP, PBEsol single point, 2 runs (16 atoms, spin-polarised): 2.3 min (128 k-points, light settings) and 5.7 min (256 k-points) on 32 vCPUs.", "The learned potential PET-OMat, finite-difference Hessian to precondition DFT's relaxation, 8 runs: from 7 s (4 atoms) to 10 s (16 atoms) on 4 vCPUs (AMD EPYC), summing to 67 s.", "VASP, PBEsol relaxation, 7 runs (spin-polarised): from 73 s (4 atoms, 432 k-points, 3 steps) to 8.6 min (8 atoms, 512 k-points, 4 steps) on 16 vCPUs, summing to 37 min.", "VASP, PBEsol relaxation (16 atoms, 128 k-points, spin-polarised, 5 steps): 14 min on 32 vCPUs (Intel Xeon).", "VASP, PBEsol single point with band energies (4 atoms, 13×13×13 k-mesh, bands at 107 k-points, spin-polarised): 61 s on 16 vCPUs (AMD EPYC).", "Together these used 25 vCPU-hours."]}}